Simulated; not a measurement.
{"formula": "Ta3Mo5", "space_group": "Immm", "property": "optical response and colour of a metal", "method": {"name": "r²SCAN", "program": "dft", "known_error": "In our tests on 21 metals, its reflectance near 633 nm missed the measured one by 4 percentage points in the median, but by 19 to 28 in copper, TiN and AuAl₂, and in an earlier test by 38 in VN."}, "notes": ["The spectrum is that of independent particles, without local fields or spin–orbit coupling. The free electrons' damping isn't calculated, but taken as 0.1 eV. The transitions between bands are smeared by 0.1 eV, and their lifetimes, which would smooth peaks and dips, are left out.", "A reflectance is a flat surface's at normal incidence, and the colour is that of its mirror reflection in daylight. They and ε are means over polarisations. The film is free-standing and has that mean ε, and the sunlight is AM1.5G. The sphere is far smaller than the wavelength, and a value for a range is a mean over photon energy.", "The lowest plasmon is taken as the first energy at which ε₁ rises through zero with an ε₂ under 2, or under 5 if that zero is sharp. The strongest peak of energy loss can lie far higher. Over 8 eV ε₁ often grazes zero, so the plasmon can be many eV wide, and another zero could have counted. Its energy hasn't been tested against measurement."], "structure": {"cell": {"a": 3.198, "b": 4.524, "c": 18.127}, "sites": [["Ta", "2a", 0, 0, 0], ["Ta", "4j", 0.5, 0, 0.3753], ["Mo", "2c", 0.5, 0.5, 0], ["Mo", "4i", 0, 0, 0.2474], ["Mo", "4j", 0.5, 0, 0.1287]], "relaxed_in": "r²SCAN", "starting_structure": "a calculated one from the Alexandria database"}, "values": {"unscreened_plasma_energy_of_free_electrons_eV": 6.8, "least_unscreened_plasma_energy_over_polarisations_eV": 5.7, "polarisation_of_plasmon_and_onset": "along b", "lowest_plasmon_eV": 11.28, "interband_onset_eV": null, "reflectance_percent": {"450 nm": 57, "550 nm": 57, "633 nm": 60, "650 nm": 61}, "permittivity_at_633_nm": {"ε1": -2.9, "ε2": 26}, "interband_ε2": {"0.5 eV": 40, "0.75 eV": 45, "1 eV": 38, "1.25 eV": 34, "1.5 eV": 33, "2 eV": 25, "3 eV": 20, "5 eV": 19}, "plasmonic_quality_−ε1/ε2_at_633_nm": 0.11, "colour_CIELAB": {"L*": 80, "a*": 1, "b*": 1, "C*": 2}, "sunlight_absorbed_by_an_opaque_piece_percent": 35, "daylight_through_a_10_nm_film_percent": 17, "width_of_hyperbolic_range_eV": 0.0, "absorption_of_a_small_sphere_in_water_um2_per_um3": {"400 to 700 nm": 11, "700 to 1350 nm": 4.0}, "mean_interband_ε2_from_800_to_2500_nm": 37}, "ground_state": {"method": "r²SCAN", "program": "dft", "energy_above_hull_meV_per_atom": 4, "magnetic_order": "none"}, "notes_on_the_results": {"notes": ["The free electrons' plasma energy is 6.80 eV (7.2 along a, 7.4 along b and 5.7 along c). The plasmon is given for light polarised along b, where the crystal conducts best. That polarisation's ε₁ first rises through zero at 2.00 eV, but with an ε₂ of 23 that is too damped to count as a plasmon. The lowest zero that is sharp, or has little loss, is the plasmon at 11.28 eV.", "For light polarised along b, the ε₂ of the transitions between bands is already over 1 at 0.3 eV, the lowest energy that is looked at, so no onset is given. A clear window, in which it stays under 1 just above the plasmon, is looked for only where the plasmon lies under 5 eV.", "At 633 nm, depending on the polarisation, it reflects 61% along a, 57% along b and 61% along c, a contrast of 5 points by the unrounded values.", "The absorption of a small sphere of it in water has no strong, clear peak between 0.5 and 5 eV, but rises to 28 μm² per μm³ by 5 eV. The sphere's plasmon needs ε₁ near −3.5 and a small ε₂.", "From 2.01 eV to 2.43 eV, ε₁ is negative for one polarisation and positive for another, and that is the widest of several such stretches. But to count as hyperbolic it has to be larger in size than ε₂ in both, and no such range is 0.05 eV wide. Within that stretch it comes nearest at 2.12 eV, where ε is −1.9 + 26i along a, 1.8 + 23i along b and −1.6 + 25i along c."]}, "run_times": {"this_property": ["r²SCAN single point with independent-particle optics (8 atoms, 512 k-points, 136 bands, k·p interpolation between the k-points): 2.9 min on 4 vCPUs (AMD EPYC)."]}}